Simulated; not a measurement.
{"subject": "Segregation of S in place of Mo to the (114)[1-10] symmetric tilt boundary of MoSi2 (C11b)", "series": ["Guests in place of Mo at the (114)[1-10] symmetric tilt boundary of MoSi2 (C11b), in which the guest changes", "S in place of Mo at the grain boundaries of MoSi2 (C11b), in which the boundary changes"], "method": "Plane-wave PAW r²SCAN, at a cutoff of 450 eV, with no spin–orbit coupling, zero-point energy or entropy. The periodic cell has 144 sites and one guest for every 0.81 nm² of the boundary, 9.1 Å from its images. Its size is fixed, and its second boundary, whose atoms are held, is 12.0 Å away. The learned potential PET-MAD proposed forms at the boundary from 38 starts. r²SCAN relaxed 8 of those forms, mostly the likeliest to be lowest. The perfect crystal, in a cell of 81 sites, was searched likewise. Throughout, the perfect crystal included, the guest replaces one Mo atom. It may prefer another sort of site, which isn't compared here. A guest beside a vacancy wasn't tried, and a large one may lie lower there. Relaxations ran to 0.015 eV/Å, looser than the program's default, on 4 k-points with a Gaussian smearing of 0.25 eV. Each energy is a single point on 29 k-points, at a smearing of 0.15 eV, with a search for lower electronic states, extrapolated to no smearing. In those the program solves a few k-points and interpolates to the rest, which isn't its default, and the search's trials take a coarser mesh. The other cells' meshes are about as dense. The other methods are such single points on r²SCAN's lowest structures, scaled to their own volume of MoSi2: PBEsol (300 eV, lengths × 0.9978) and RPBE (300 eV, lengths × 1.0101). Neighbours are an element's atoms up to 1.25 times as far as its nearest. A Bader charge is left out where the program warned that the basins are ill-defined. A segregation energy is a form's energy less that of the guest's lowest form in the perfect crystal, so a negative one means that the boundary binds it. The perfect crystal's lowest form was also relaxed in r²SCAN in a cell of 432 sites. That changes its lowest energy by +0.00 eV in r²SCAN, +0.01 eV in PBEsol and +0.01 eV in RPBE, and the segregation energies count from there. Whether the guest would dissolve or precipitate isn't tested.", "known_errors": "In our tests on 6 cases in conducting compounds, twice the area moved the lowest segregation energy by 0.03 eV on average (3% of the mean size, and at most 0.05 eV), and the change in the work of separation by 0.02 eV on average (2% of the mean size, and at most 0.03 eV). Harder searches on other potentials found a form over 0.05 eV lower, in the bulk or at the boundary, in 1 of 20 random cases, and on the faces in 1 of 20. The wider cells were of NiAl, RuAl and TiN, the searches were in those, ZrN and TaN, and neither had a silicide or an antisite. In MoSi2 and WSi2 a defect's energy can converge slowly with the cell's size. So a weak binding's sign may differ at a lower coverage. ", "lab_check": "Too few measurements could be compared to pass or fail our segregation energies in conducting compounds. Against the only one, a loosely measured free energy in NiAl, r²SCAN bound the guest too strongly, by 438% of the measured size.", "clean_boundary": {"method": "r²SCAN", "crystal": "C11b", "disorientation_deg": 81.73, "energy_J_m2": 1.927, "excess_volume_A": 0.18, "work_of_separation_J_m2": 3.55, "roomiest_hole_radius_A": 2.0, "roomiest_hole_radius_in_the_bulk_A": 1.73, "repeat_in_coincidence_cells": 1, "found_by": "A search of 1,201 trials on interatomic potentials, ranked by the learned PET-MAD, varied the grains' slide, the boundary's number of atoms and its repeat, at the crystal's composition. r²SCAN relaxed the lowest candidates, and this is the lowest of those that ended soundly, or the simplest that ties with it."}, "in_the_perfect_crystal": [{"form": "in place of Mo", "r²SCAN": {"site_without_the_guest": {"neighbours": "10 Si at a mean 2.60 Å and 4 Mo at a mean 3.20 Å", "Voronoi_volume_A3": 13.3}, "guest_off_that_site_A": 0.84, "guest_to_neighbours_A": {"Si": [2.08, 2.38, 2.38, 2.39, 2.39]}, "guest_Voronoi_volume_A3": 13.6, "largest_move_of_the_host_A": 0.3, "guest_Bader_charge_e": -1.58}}], "at_the_boundary": [{"form": "in place of Mo, on the plane (the roomiest site)", "such_places_per_nm2": 3.69, "r²SCAN": {"site_without_the_guest": {"neighbours": "8 Si at a mean 2.57 Å and 5 Mo at a mean 3.27 Å", "Voronoi_volume_A3": 14.4}, "guest_off_that_site_A": 1.11, "guest_to_neighbours_A": {"Si": [2.09, 2.47], "Mo": [2.46, 2.48]}, "guest_Voronoi_volume_A3": 15.8, "largest_move_of_the_host_A": 0.45, "guest_Bader_charge_e": -1.28, "segregation_energy_eV": -2.36}}, {"form": "in place of Mo, 2.2 Å from the plane", "such_places_per_nm2": 3.69, "r²SCAN": {"site_without_the_guest": {"neighbours": "9 Si at a mean 2.60 Å and 5 Mo at a mean 3.22 Å", "Voronoi_volume_A3": 14.0}, "guest_off_that_site_A": 0.82, "guest_to_neighbours_A": {"Si": [2.24, 2.24, 2.29], "Mo": [2.55]}, "guest_Voronoi_volume_A3": 14.8, "largest_move_of_the_host_A": 0.35, "guest_Bader_charge_e": -1.48, "segregation_energy_eV": -1.96}}, {"form": "in place of Mo, on the plane", "such_places_per_nm2": 3.69, "r²SCAN": {"site_without_the_guest": {"neighbours": "10 Si at a mean 2.65 Å and 4 Mo at a mean 3.29 Å", "Voronoi_volume_A3": 14.2}, "guest_off_that_site_A": 1.08, "guest_to_neighbours_A": {"Si": [2.28, 2.33, 2.73], "Mo": [2.59, 2.62, 2.73]}, "guest_Voronoi_volume_A3": 15.4, "largest_move_of_the_host_A": 0.35, "guest_Bader_charge_e": -1.1, "segregation_energy_eV": -1.74}}, {"form": "in place of Mo, 2.6 Å from the plane", "such_places_per_nm2": 3.69, "r²SCAN": {"site_without_the_guest": {"neighbours": "10 Si at a mean 2.64 Å and 4 Mo at a mean 3.21 Å", "Voronoi_volume_A3": 13.9}, "guest_off_that_site_A": 0.82, "guest_to_neighbours_A": {"Si": [2.2, 2.3, 2.3, 2.71], "Mo": [2.49]}, "guest_Voronoi_volume_A3": 14.8, "largest_move_of_the_host_A": 0.32, "guest_Bader_charge_e": -1.41, "segregation_energy_eV": -1.15}}, {"form": "in place of Mo, 2.5 Å from the plane (the tightest site)", "such_places_per_nm2": 3.69, "r²SCAN": {"site_without_the_guest": {"neighbours": "10 Si at a mean 2.61 Å and 4 Mo at a mean 3.20 Å", "Voronoi_volume_A3": 13.4}, "guest_off_that_site_A": 1.03, "guest_to_neighbours_A": {"Si": [2.2, 2.2, 2.7], "Mo": [2.52]}, "guest_Voronoi_volume_A3": 15.3, "largest_move_of_the_host_A": 1.13, "segregation_energy_eV": -0.64}}], "lowest_form": {"segregation_energy_eV": {"r²SCAN": -2.36, "PBEsol": -2.09, "RPBE": -2.07}, "agreement": "The methods agree on the sign. In r²SCAN, PBEsol and RPBE the boundary binds the guest. They span 0.29 eV, or 12% of the largest."}, "cohesion": {"method": "The cell is parted at the weakest cut that was found for the clean boundary (others may be as weak) by 13 Å of vacuum, with a dipole correction, and relaxed. The change in the work of separation is the guest's energy on the faces less that in its lowest form at the boundary (Rice and Wang's measure), so a positive one strengthens it and a negative one embrittles it. This is ideal brittle parting, with no plasticity, and it matters only as far as the guest gathers there. r²SCAN relaxed 3 of the potential's forms on the faces.", "lab_check": "Too few measurements could be compared to pass or fail our changes to cohesion in conducting compounds. r²SCAN had the right sign for 0 of 2 guests that mechanical tests find to strengthen NiAl's boundaries, or for 2 of 2 with the guest left where the cut finds it. No other compound was checked.", "doubts": ["Some of these results are doubtful; see the notes after them."], "with_the_guest_in_its_lowest_form_on_or_just_under_either_face": {"form": "0.6 Å beyond the outermost plane of a face that ends in Mo and Si, with one Mo site left empty 2.9 Å away", "r²SCAN": {"site_without_the_guest": {"neighbours": "6 Si at a mean 2.51 Å and 2 Mo at a mean 3.18 Å"}, "guest_off_that_site_A": 2.94, "guest_to_neighbours_A": {"Si": [2.18, 2.36], "Mo": [2.62]}, "largest_move_of_the_host_A": 0.87, "guest_Bader_charge_e": -1.21, "change_in_work_function_eV": 0.27, "segregation_energy_eV": -6.86}, "change_in_work_of_separation_eV_per_guest": {"r²SCAN": -4.5, "PBEsol": -4.18, "RPBE": -4.18}, "at_this_coverage": {"r²SCAN": {"J_m2": -0.89, "percent_of_the_clean_work": -25.0}}, "agreement": "The methods agree on the sign. In r²SCAN, PBEsol and RPBE it lowers the work of separation of the boundary. They span 0.32 eV, or 7% of the largest."}, "with_the_guest_left_where_that_cut_finds_it": "the same form", "notes_on_the_results": {"doubts": ["In r²SCAN, on the faces, the cell without the guest is magnetic, which may be an artefact.", "So its faces are metastable, and the value of a guest that disturbs them is unsure by up to about 0.4 eV."]}}, "structure": {"about": "The lowest form at the boundary, relaxed in r²SCAN, in Å, from the guest outwards. The boundary is normal to z.", "cell": [[6.792, -5.982, 0.0], [6.792, 5.982, 0.0], [0.0, 0.0, 24.034]], "atoms": "S 0.00 0.00 0.00; Si 1.39 -0.68 1.41; Mo -0.97 0.26 2.25; Si -1.81 -1.69 0.02; Mo 1.36 1.97 0.65; Si -0.78 2.47 -0.68; Si 1.82 0.86 -2.00; Si -0.43 -2.53 -1.66; Si -0.94 2.79 1.74; Si -2.73 0.89 -1.86; Mo 1.76 -1.63 -2.58; Si -0.50 1.80 -3.00; Si -0.49 -0.77 -3.43; Si -3.33 -0.47 1.19; Si 3.21 -1.60 0.41; Si 1.31 1.10 3.19; Si -0.94 -2.30 2.65; Mo -3.08 1.99 0.66; Si 1.61 -3.33 -0.62; Si 1.35 -3.24 1.77; Mo -2.75 -1.63 -2.45; Mo -0.77 -3.96 0.58; Mo 1.33 -1.49 3.69; Mo 3.55 0.27 2.22; Mo 4.08 0.10 -1.06; Si 1.75 3.56 -1.56; Si 3.65 2.42 -0.61; Si 0.71 4.39 0.36; Si -3.20 1.10 3.16; Si -0.95 1.95 4.19; Si 1.34 3.67 2.69; Si -0.93 -0.62 4.65; Si 1.78 0.10 -4.49; Si 3.58 2.78 1.76; Si 4.03 -2.43 -1.60; Mo -0.51 4.35 -2.51; Mo -3.20 -1.46 3.63; Mo 1.78 2.65 -3.94; Mo -4.99 0.17 -0.99; Si 3.63 -2.34 2.74; Si -2.76 0.10 -4.43; Mo -0.50 -3.35 -3.98; Si 4.06 1.78 -3.02; Si 4.03 -0.74 -3.48; Si -0.47 -5.10 -1.88; Si 1.78 -4.20 -2.99; Mo -2.76 2.64 -3.95; Mo -0.50 0.95 -5.41; Si 5.67 -0.47 1.12; Si 1.77 -2.48 -4.94; Si 1.33 0.24 5.66; Si 3.60 1.95 4.19; Si -0.93 -4.88 3.13; Mo -0.94 4.52 3.65; Si 3.60 -0.61 4.65; Mo -5.51 0.24 2.19; Si 1.32 -4.05 4.18; Mo 1.32 2.81 5.13; Si -0.49 3.52 -4.91; Mo -0.94 -3.18 5.12; Si -5.02 -0.73 -3.42; Si -2.75 -2.47 -4.92; Si -0.50 -1.61 -5.93; Si -3.20 0.24 5.65; Mo -3.21 2.80 5.14; Si 1.33 -2.35 6.15; Mo -0.94 1.08 6.61; Mo 4.04 0.95 -5.46; Si 1.77 1.80 -6.41; Si -0.94 3.65 6.11; Si -5.47 -0.62 4.62; Mo 1.77 -0.76 -6.93; Si -2.77 1.79 -6.41; Si -3.20 -2.33 6.11; Si -0.94 -1.49 7.14; Si 4.03 -1.62 -5.95; Mo -5.02 0.94 -5.44; Mo -2.75 -0.76 -6.91; Si 1.77 4.37 -5.93; Mo 3.59 1.09 6.60; Si -0.49 -4.20 -6.42; Si 6.30 0.10 -4.45; Si -0.50 0.11 -7.85; Si -0.50 2.66 -7.41; Si 1.33 1.93 7.61; Si 5.85 0.25 5.64; Si 3.59 -1.49 7.14; Mo 1.33 -0.62 8.10; Si 1.76 -3.32 -7.42; Si -3.20 1.92 7.61; Si 1.33 4.49 7.14; Si -2.77 -3.32 -7.42; Mo -5.47 1.08 6.60; Si -0.94 -4.06 7.60; Mo -0.49 5.21 -6.91; Mo -3.20 -0.62 8.09; Mo -0.51 -2.47 -8.39; Si 4.03 0.11 -7.86; Si -0.93 2.77 8.60; Si -0.94 0.24 9.04; Si 1.77 0.96 -8.90; Mo 1.76 3.52 -8.39; Si 1.33 -3.22 8.61; Si -5.03 0.11 -7.85; Si -2.76 0.96 -8.90; Mo -2.77 3.51 -8.39; Si 1.72 -1.62 -9.35; Si 3.60 2.77 8.60; Si 3.59 0.24 9.04; Mo -0.92 -2.33 9.54; Si -2.81 -1.62 -9.34; Mo -0.47 1.79 -9.83; Mo 5.86 -0.62 8.09; Si -0.49 -5.02 -8.90; Si -0.53 -0.71 -10.24; Si 1.33 1.14 10.15; Mo 1.34 3.65 9.54; Si -0.54 4.36 -9.35; Mo 3.61 -2.33 9.54; Si -5.47 0.24 9.04; Si 1.30 -1.52 10.45; Si -3.19 1.14 10.15; Mo 4.06 1.79 -9.84; Mo 1.80 -4.19 -9.84; Si 4.00 -0.71 -10.24; Si -3.22 -1.52 10.45; Mo -0.96 1.88 11.03; Si -0.93 -4.84 10.15; Si 1.94 2.54 -10.91; Si -0.96 4.46 10.45; Si -5.06 -0.71 -10.24; Si -0.72 -0.55 11.41; Si -0.33 -3.45 -10.91; Si -2.59 2.54 -10.91; Mo 1.60 0.07 -11.40; Mo 3.57 1.88 11.03; Mo -2.93 0.07 -11.40; Mo 1.31 -4.10 11.03; Si 3.81 -0.55 11.41; Si -2.18 -2.33 -11.65; Si 2.35 -2.33 -11.65; Si 0.09 3.65 -11.65; Si -5.25 -0.55 11.41; Mo 6.13 0.07 -11.40"}, "run_times": ["relaxations with the learned potential PET-MAD, which propose the guest's sites, 3 runs (81 to 144 atoms): 57 to 260 s each on 16 vCPUs (AMD EPYC, Intel Xeon).", "r²SCAN relaxation, 17 runs (81 to 144 atoms): 65 to 4,105 s each on 8 vCPUs (AMD EPYC, Intel Xeon).", "r²SCAN single point, with a search for lower electronic states, in the DFT code, 4 runs (81 atoms): 222 to 372 s each on 8 vCPUs (AMD EPYC).", "PBEsol stresses of the perfect crystal, for its lattice, in the DFT code (3 atoms): 20 s on 16 vCPUs (AMD EPYC).", "PBEsol single point, with a search for lower electronic states, in the DFT code, 4 runs (81 atoms): 78 to 132 s each on 8 vCPUs (AMD EPYC).", "RPBE stresses of the perfect crystal, for its lattice, in the DFT code (3 atoms): 19 s on 16 vCPUs (AMD EPYC).", "RPBE single point, with a search for lower electronic states, in the DFT code, 4 runs (81 atoms): 99 to 120 s each on 8 vCPUs (AMD EPYC).", "r²SCAN single point, with a search for lower electronic states, in the DFT code, 4 runs (144 to 432 atoms): 26 to 95 s each on one H100.", "r²SCAN single point, with a search for lower electronic states, in the DFT code, 5 runs (144 atoms): 460 to 759 s each on 16 vCPUs (AMD EPYC, Intel Xeon).", "PBEsol single point, with a search for lower electronic states, in the DFT code, 4 runs (144 atoms): 15 to 38 s each on one H200.", "RPBE single point, with a search for lower electronic states, in the DFT code, 3 runs (144 atoms): 22 to 41 s each on one H200.", "RPBE single point, with a search for lower electronic states, in the DFT code, 3 runs (144 to 432 atoms): 24 to 32 s each on one H100.", "r²SCAN relaxation, in which at least one calculation stopped for want of memory, 5 runs: 1,301 to 2,957 s each on 8 vCPUs (AMD EPYC).", "r²SCAN relaxation, 5 runs (144 atoms): 27 to 47 s each on one H200.", "r²SCAN single point, with a search for lower electronic states, in the DFT code (144 atoms): 56 s on one H200.", "rev-vdW-DF2 stresses of the perfect crystal, for its lattice, in the DFT code (3 atoms): 36 s on 16 vCPUs (Intel Xeon).", "rev-vdW-DF2 single point, with a search for lower electronic states, in the DFT code, 2 runs (81 atoms): 110 to 112 s each on 8 vCPUs (AMD EPYC).", "r²SCAN relaxation (432 atoms): 18 s on one H100.", "PBEsol single point, with a search for lower electronic states, in the DFT code, 2 runs (432 atoms): 24 to 35 s each on one H100.", "rev-vdW-DF2 single point, with a search for lower electronic states, in the DFT code, 2 runs (432 atoms): 26 to 34 s each on one H100."]}